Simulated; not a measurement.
{"formula": "Ru(TeO3)2", "space_group": "P2_1/c", "property": "altermagnetism and spin splitting", "method": {"name": "r²SCAN", "program": "dft", "known_error": "Its classing of a given order agreed with a second analysis for all 137 antiferromagnets in our tests, so it is as sure as the calculated order and structure."}, "notes": ["In the calculated order, spins are opposed in all of the Ru–Ru pairs at 5.40 Å and in none at 5.80 Å. The real crystal's pattern can be another.", "The values leave out spin–orbit coupling.", "The remaining notes are on the crystal's structure and ground state.", "The magnetic orders were compared without spin–orbit coupling, which is strong on Ru, and can change which is lowest.", "r²SCAN can choose the wrong magnetic order, or give one to a crystal that really has none."], "caution": "The crystal's structure or ground state is in some doubt; see the notes after the results.", "values": {"is_altermagnet": false, "largest_spin_moment_within_a_sphere_μB": 1.13, "best_other_order_less_best_altermagnet_meV_per_magnetic_atom": -2.7}, "structure": {"cell": {"a": 5.402, "b": 7.105, "c": 9.17, "beta": 123.76}, "sites": [["Ru", "2a", 0, 0, 0], ["Te", "4e", 0.3122, 0.1585, 0.7903], ["O", "4e", 0.1869, 0.0881, 0.2468], ["O", "4e", 0.2757, 0.7145, 0.5845], ["O", "4e", 0.3067, 0.1516, -0.0032]], "relaxed_in": "r²SCAN", "starting_structure": "a calculated one from the Open Quantum Materials Database"}, "ground_state": {"method": "r²SCAN", "program": "dft", "energy_above_hull_meV_per_atom": 39, "magnetic_order": "antiferromagnetic"}, "notes_on_the_results": {"notes": ["It isn't an altermagnet, since a translation takes one spin's atoms to the other's, which makes the two spins' bands the same at every k-point. Of the orders that were searched, the best altermagnet lies 2.7 meV per Ru higher. That compares the best order of each sort on the structure and k-points of the search's rougher runs, and so leaves out what each gains by relaxing.", "The remaining notes are on the crystal's structure and ground state.", "Without a U, the gap in r²SCAN of a compound with moments on an open d shell can be several times too narrow."]}}